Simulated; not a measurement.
{"formula": "Sc2ZrGa2", "space_group": "P4/mbm", "property": "magnetic ground state among collinear orders", "method": {"name": "r²SCAN", "program": "dft", "known_error": "On metals with no moment on V to Ni or in an f shell in our tests, it told rightly whether a magnet has a net moment or is an antiferromagnet in 4 of 7, gave moments to 7 of 18 that have no magnetic order, and made weak magnets' moments several times too large. Its competing phases and elements may have used any of our builds. Put on one zero, their energies agreed within 0.13 meV per atom in nine of ten, but about one magnetic run in fifty ended in another state."}, "notes": ["The moments are spins alone, and a site's is that within a sphere whose radius is about 0.4 of its atom's shortest bond.", "r²SCAN can give a metal moments that are too large, or that the real one lacks, and can choose the wrong order."], "caution": "Some of these results are doubtful; see the notes after them.", "structure": {"cell": {"a": 7.562, "c": 3.536}, "sites": [["Sc", "4g", 0.1759, 0.6759, 0], ["Zr", "2b", 0, 0, 0.5], ["Ga", "4h", 0.3762, 0.8762, 0.5]], "relaxed_in": "r²SCAN", "starting_structure": "a calculated one from the Alexandria database"}, "values": {"magnetic_order": "ferromagnetic", "kind_of_order_is_decided_in_this_method": true, "net_moment_μB_per_formula_unit": 1.96, "magnetisation_T": 0.23, "site_moments_μB": {"Sc": 0.22, "Zr": 0.61}, "spin_polarisation_at_fermi_level_percent": -3, "list_of_orders": [{"order": "parallel spins", "energy_meV_per_magnetic_atom": 0}, {"order": "spins opposed in half of the Zr–Zr pairs at 3.52 Å and none at 5.35 Å (0.2 μB on only half of the Sc)", "energy_meV_per_magnetic_atom": 7.1}, {"order": "spins opposed in none of the Zr–Zr pairs at 3.52 Å and half at 5.35 Å (0.1 μB on Sc)", "energy_meV_per_magnetic_atom": 22}, {"order": "spins opposed in none of the Zr–Zr pairs at 3.52 Å and all at 5.35 Å (no moment on Sc)", "energy_meV_per_magnetic_atom": 24}]}, "ground_state": {"method": "r²SCAN", "program": "dft", "energy_above_hull_meV_per_atom": 94}, "notes_on_the_results": {"notes": ["By their coarse meshes of k-points, the list's energies can be several meV off.", "The polarisation is averaged over about 0.1 eV, and is negative since it favours the minority spin.", "This is the lowest state found from nine collinear starts. The list's distances and energies, per Zr, are from rougher runs with fewer k-points, on the structure relaxed from parallel spins. With the two compared states relaxed and with the full k-points, the best other state lies 5.0 meV per Zr higher. The list leaves out further states, from +31 up."]}}